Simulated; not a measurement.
{"formula": "C15H15NO4", "space_group": "P-1", "property": "orbital make-up of the electronic states", "method": {"name": "r²SCAN+rVV10, with Löwdin's projections of the states", "program": "our DFT code", "known_error": "In our tests on 61 crystals, our DFT code and VASP agreed within 0.05 eV on a centre and 1 point on a share nine times in ten, but another choice of orbitals often changes a share by 10 to 60% of itself, and typically moves a centre by 0.1 eV, or by 0.3 for an early metal's d and 0.7 for a metal's p."}, "notes": ["Our DFT code projects the states on free atoms' orbitals, made orthogonal by Löwdin's method, and our own script averages over energy, so counts and shares are approximate.", "A shell's centre is the mean energy of the middle 80% of its filled states, over all its element's atoms, and its marks are the means around their 10% and 90% points. Its count includes its share of the bonds, so a formally empty shell has one too.", "Energies are from the valence-band top, and states are counted down to −12 eV. A shell may have gaps between its marks, so its centre is a mean and needn't be a level. Weight in a distant band can pull a mark far out, and the centre too.", "The shares of the highest filled and the lowest empty state are means over any states that are degenerate with them. Those within 0.3 eV can differ, since a flatter band nearby can outweigh that state.", "The rest of the states lies in shells that aren't named, such as most elements' outer s, or in no orbital, as between the atoms."], "caution": "Some of these results are doubtful; see the notes after them.", "values": {"filled_shells": {"C 2p": {"electrons_per_atom": 2.7, "centre_eV": -5.82, "lower_mark_eV": -9.9, "upper_mark_eV": -2.1}, "H 1s": {"electrons_per_atom": 0.7, "centre_eV": -6.48, "lower_mark_eV": -10.5, "upper_mark_eV": -3.2}, "O 2p": {"electrons_per_atom": 4.4, "centre_eV": -4.98, "lower_mark_eV": -9.1, "upper_mark_eV": -2.0}, "N 2p": {"electrons_per_atom": 3.6, "centre_eV": -4.45, "lower_mark_eV": -10.0, "upper_mark_eV": -1.8}}, "shares_within_0.3_eV_of_the_valence_band_top_percent": {"C 2p": 74, "O 2p": 19, "N 2p": 4, "H 1s": 2, "the rest": 1}, "shares_within_0.3_eV_of_the_conduction_band_bottom_percent": {"C 2p": 77, "O 2p": 18, "H 1s": 1, "the rest": 4}, "shares_of_the_highest_filled_state_percent": {"C 2p": 72, "O 2p": 21, "N 2p": 4, "H 1s": 1, "the rest": 1}, "shares_of_the_lowest_empty_state_percent": {"C 2p": 78, "O 2p": 17, "H 1s": 1, "the rest": 4}}, "structure": {"cell": {"a": 4.265, "b": 11.771, "c": 12.747, "alpha": 84.47, "beta": 82.96, "gamma": 86.13}, "sites": [["C", "2i", -0.0297, 0.2753, 0.3645], ["C", "2i", 0.0326, 0.8904, 0.7318], ["C", "2i", 0.009, 0.0602, 0.824], ["C", "2i", 0.1218, 0.7745, 0.7188], ["C", "2i", 0.1118, 0.9475, 0.8174], ["C", "2i", 0.1707, 0.8807, 0.251], ["C", "2i", 0.1525, 0.0508, 0.3448], ["C", "2i", 0.1638, 0.6141, 0.0543], ["C", "2i", 0.1507, 0.2097, 0.4359], ["C", "2i", 0.1916, 0.4225, 0.7909], ["C", "2i", 0.2538, 0.9343, 0.3342], ["C", "2i", 0.3065, 0.8864, 0.8972], ["C", "2i", 0.3379, 0.3747, 0.6923], ["C", "2i", 0.3508, 0.7101, -0.0013], ["C", "2i", 0.4487, 0.5689, 0.3742], ["H", "2i", 0.0946, 0.6355, 0.6249], ["H", "2i", -0.0093, 0.5919, 0.0047], ["H", "2i", 0.0676, 0.1054, 0.8888], ["H", "2i", 0.2486, 0.7922, 0.2437], ["H", "2i", 0.2582, 0.7244, 0.7748], ["H", "2i", 0.225, 0.2475, 0.5026], ["H", "2i", 0.3172, 0.5387, 0.0731], ["H", "2i", 0.2712, 0.2905, 0.6787], ["H", "2i", 0.3629, 0.9456, 0.9528], ["H", "2i", 0.336, 0.6056, 0.4451], ["H", "2i", 0.4885, 0.922, 0.4566], ["H", "2i", 0.381, 0.4856, 0.3579], ["H", "2i", 0.4885, 0.747, 0.0533], ["H", "2i", 0.5317, 0.8516, 0.8585], ["H", "2i", 0.5201, 0.6761, 0.9354], ["O", "2i", -0.0025, 0.3484, 0.8476], ["O", "2i", 0.1394, 0.7938, 0.9544], ["O", "2i", 0.2392, 0.5149, 0.8192], ["O", "2i", 0.4307, 0.8752, 0.4028], ["N", "2i", 0.2409, 0.1013, 0.4271]], "relaxed_in": "r²SCAN+rVV10", "starting_structure": "a measured one from the Crystallography Open Database"}, "ground_state": {"method": "r²SCAN+rVV10", "program": "our DFT code", "energy_above_hull_meV_per_atom": 225, "magnetic_order": "none"}, "notes_on_the_results": {"notes": ["What a shell has below the lowest energy that is counted, as in the 2s bands of N, O and F, is left out, so its count can be short. That limit may run through a band here, so the marks and centres of H 1s and N 2p may depend on it.", "The remaining notes are on the crystal's structure and ground state.", "Its volume ends 9% smaller than in the measured structure from which it began. The calculation leaves out thermal and zero-point expansion.", "In our tests on crystals of molecules, so narrow a gap in r²SCAN+rVV10 was typically 25 to 40% narrower than HSE06's, which may itself be too narrow."]}, "run_times": {"this_property": ["Our DFT code, r²SCAN+rVV10 single point with density of states (70 atoms, 54 k-points, 325-point k-mesh for the density of states): 2.1 min on 16 vCPUs (AMD EPYC)."]}}